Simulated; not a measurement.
{"formula": "K2GeAs2", "space_group": "Ibam", "property": "point defect", "of": {"defect": "interstitial As"}, "method": {"name": "HSE06 supercell at one k-point, with the atoms held where r²SCAN+rVV10 left them after a search in PBEsol, and corrected for its size", "program": "VASP 6.6.1, with our DFT code for the band gap and the permittivities, and pydefect 0.10.1 for the correction", "known_error": "This sort of defect wasn't checked systematically, but donors' levels deeper than 0.1 eV were 0.3 eV from measured ones on average, and anion vacancies' 0.5 eV; it binds localised holes less deeply than our study in r²SCAN, by up to 2 eV in the widest gaps."}, "notes": ["Charges from +3 to −3 were calculated, in a supercell of 50 atoms whose images lie 12.3 Å apart. There, at one mean-value k-point, away from Γ, VASP relaxed 22 defect structures with PBEsol, and then, with r²SCAN+rVV10, the best at each charge that the defect held. A relaxation stops, often at its first step in the second functional, once it is predicted to gain under 4 meV more in the first or 8 meV in the second, and that gain is counted. One that runs out of steps may have up to 50 meV left. The size correction (after Kumagai and Oba) uses a static permittivity of 7.2 to 16.5 by axis.", "Each charge's spin was chosen at a k-point that splits degenerate levels, and in PBEsol unless another came close there, so a higher one may be the true one. Only its likeliest places were calculated, so a lower one may have been missed. Only the nearest neighbours are listed, so longer bonds may be left out."], "caution": "The crystal's structure or ground state is in some doubt; see the notes after the results.", "values": {"host_band_gap_eV": 1.57, "stable_charges": [1, 0, -1], "transition_levels": [{"charges": "+1/0", "above_valence_band_eV": 0.38, "below_conduction_band_eV": 1.19}, {"charges": "0/-1", "above_valence_band_eV": 0.81, "below_conduction_band_eV": 0.77}]}, "structure": {"cell": {"a": 6.957, "b": 13.291, "c": 6.528}, "sites": [["K", "8j", 0.1662, 0.3575, 0], ["Ge", "4a", 0, 0, 0.25], ["As", "8j", 0.1736, 0.1039, 0]], "relaxed_in": "r²SCAN+rVV10", "starting_structure": "a measured one from the Crystallography Open Database"}, "ground_state": {"method": "r²SCAN+rVV10", "program": "our DFT code", "energy_above_hull_meV_per_atom": 0, "magnetic_order": "none"}, "notes_on_the_results": {"notes": ["VASP then ran HSE06 on five of the defect's structures and on the perfect cell, with the atoms held. Those are the states that were stable in r²SCAN or might become so, and the hybrid hasn't tested any other charge. The valence-band top is the perfect cell's highest level, moved by r²SCAN's step from its k-point to the true top, and the gap of 1.6 eV is HSE06's by our DFT code.", "As the Fermi level rises through the gap, the defect's charge goes from +1 to 0, then −1. (+1/0) lies 0.38 eV above the valence-band top and 1.19 eV below the conduction-band bottom. (0/−1) lies 0.81 eV above the valence-band top and 0.77 eV below the conduction-band bottom.", "Counting from the valence-band top, the study from r²SCAN+rVV10's energies, in the same gap, has (+1/0) unsettled at 0.15 eV; (0/−1) at 0.86 eV. That study's energy at a charge of 0 isn't plain r²SCAN's, whose self-interaction tends to spread a carrier. The trapped hole's energy is taken from its orbital, as calculated in the same structure without that carrier.", "At a charge of −1, it has 1 Ge at 2.35 Å, 1 As at 2.37 Å and 3 K at 3.05 to 3.26 Å, and 2 As atoms have moved 0.7 to 0.9 Å away from it. At a charge of 0, with one unpaired electron and 65% of the atoms' spin on two As, it has 1 As at 2.31 Å and 1 Ge at 2.40 Å, and one As atom has moved 0.9 Å away from it. At a charge of +1, it has 2 As at 2.51 to 2.56 Å, and one K atom has moved 0.8 Å away from it.", "With self-interaction taken out, the study in r²SCAN traps a hole 0.86 eV from the valence-band top, at a charge of 0. Methods can differ by half an eV or more on such a carrier, even on one structure.", "The remaining notes are on the crystal's structure and ground state.", "At its size, the gap in r²SCAN+rVV10 is typically 20 to 40% too narrow, by our tests, and can be under half the real one."]}, "run_times": {"this_property": ["Our DFT code, r²SCAN single point, 2 runs (10 atoms): 6 s (32 k-points) and 16 s (128 k-points) on 4 vCPUs (AMD EPYC).", "Our DFT code, r²SCAN single point with band energies, 3 runs (10 atoms, 32 k-points): from 12 s (bands at 17 k-points) to 22 s (bands at 61 k-points) on 4 vCPUs (AMD EPYC), summing to 46 s.", "Our DFT code, HSE06 single point with band energies (10 atoms, 48 k-points, bands at 2 k-points): 22 min on 16 vCPUs (Intel Xeon).", "Our DFT code, r²SCAN single point with band energies (10 atoms, 75 k-points, bands at 4 k-points): 14 s on 4 vCPUs (Intel Xeon).", "Our DFT code, r²SCAN DFPT Γ-point phonons, permittivity and Born charges with their ground state (10 atoms, 75 k-points, further k-points of its own for the field's response): 53 s on 16 vCPUs (Intel Xeon).", "pydefect, finite-size charge corrections, 32 runs: 2 to 3 s each on 4 vCPUs, summing to 68 s.", "Its runs, timed or not, include those on the perfect crystal, and the semilocal search for the defect's structures."]}}